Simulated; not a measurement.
{"formula": "ZrMoO4", "space_group": "C2/m", "property": "magnetic ordering temperature, exchange couplings and magnons", "method": {"name": "r²SCAN+U (U = 2.7 eV on Mo) fit to collinear orders' energies, with a classical Monte Carlo", "program": "The DFT code and UppASD 6.0.2", "known_error": "On oxides and fluorides with a U it was mostly too low, and came within a quarter of the measured ordering temperature for 7 of 9 in our first test but only 1 of 11 in a second, where it gave 0.1 to 2 times the measured one, and it was far too high for a ferromagnetic iodide."}, "notes": ["The couplings are from the energies of collinear orders, with the relaxed crystal held. 17 runs were made, in cells of up to 24 atoms. The k-meshes have 32 to 70 points.", "The Curie–Weiss temperature is much rougher than an ordering temperature, and can have the wrong sign where couplings compete.", "A coupling's neighbours are the number of such pairs that an atom of its first site has, on average.", "With the same couplings, quantum spins S would have mean-field and Curie–Weiss temperatures (S + 1)/S times as large as these classical ones.", "With a U the couplings and magnons may still be too strong. Classical spins order too low, which can hide that in the temperature.", "The remaining notes are on the crystal's structure and ground state.", "The gap in r²SCAN+U may be too narrow, but a U on Mo or W can also open a gap in a crystal that is really a metal.", "r²SCAN+U can choose the wrong magnetic order, or give one to a crystal that really has none.", "With a U, an order of the d orbitals can distort a crystal far more than it really does."], "caution": "Some of these results are doubtful; see the notes after them.", "values": {"neel_temperature_K": 66, "mean_field_temperature_K": 177, "curie_weiss_temperature_K": 147, "model_keeps_the_order": true, "magnon_bandwidth_meV": 88, "fastest_magnon_speed_km_per_s": 6.5, "mean_spins_with_what_they_induce_μB": {"Mo": 2.0}, "chief_couplings": [{"pair": "Mo–Mo", "distance_Å": 3.24, "neighbours": 2, "spins": "parallel", "J_meV": 20.9}, {"pair": "Mo–Mo", "distance_Å": 4.77, "neighbours": 4, "spins": "half opposed", "J_meV": 0.26}, {"pair": "Mo–Mo", "distance_Å": 5.72, "neighbours": 4, "spins": "half opposed", "J_meV": -0.22}, {"pair": "Mo–Mo", "distance_Å": 6.72, "neighbours": 2, "spins": "opposed", "J_meV": -0.6}, {"pair": "Mo–Mo", "distance_Å": 7.44, "neighbours": 2, "spins": "opposed", "J_meV": -1.3}]}, "structure": {"cell": {"a": 6.772, "b": 6.723, "c": 3.236, "beta": 91.34}, "sites": [["Zr", "2a", 0, 0, 0], ["Mo", "2d", 0, 0.5, 0.5], ["O", "4h", 0, 0.1984, 0.5], ["O", "4i", 0.3116, 0, 0.0122]], "relaxed_in": "r²SCAN+U (U = 2.7 eV on Mo)", "starting_structure": "a calculated one from the Alexandria database"}, "ground_state": {"method": "r²SCAN+U", "program": "dft", "energy_above_hull_meV_per_atom": 67, "magnetic_order": "antiferromagnetic"}, "notes_on_the_results": {"notes": ["They are fitted to E = −Σ J e·e over pairs of unit vectors, so a positive J favours parallel spins. There are 7 couplings, out to 7.4 Å, which take in those of longer bonds. The fit has no separate term for 4 bonds within that reach. The fit misses the energies by 0.01 meV per spin, where those energies span 44 meV per spin.", "All of one atom's couplings add up to: Mo +45.7 meV. In such a sum each counts as positive where it favours this order. In the model, parallel spins lie 3.8 meV per spin above this order, with the structure held.", "This order isn't quite stable in the model, but cooling it in UppASD finds nothing that is lower by a thousandth of its energy.", "The magnons are from linear spin-wave theory without anisotropy. The long waves' speed in the slowest direction couldn't be settled.", "The remaining notes are on the crystal's structure and ground state.", "The crystal's relaxation began in space group Cmmm with 6 atoms in the primitive cell, and didn't keep that symmetry.", "A U works against bonds between atoms of Mo or W, and favours moments in their place: in our tests with r²SCAN, it removed the pairs of MoO₂'s measured structure, and took the real La₂Mo₂O₇ from 9 to 67 meV per atom above the hull. Here such atoms have moments and lie near enough to bond, so those moments, the structure and any gap may be false, and the crystal may seem more stable than it is."]}, "run_times": {"this_property": ["r²SCAN+U single point, 2 runs (12 atoms, 70 k-points, spin-polarised): 16 to 17 s each on 4 vCPUs (AMD EPYC).", "r²SCAN+U single point, 15 runs (24 atoms, spin-polarised): from 10 s (32 k-points) to 21 s (48 k-points) on 16 vCPUs (AMD EPYC), summing to 3.5 min.", "UppASD, classical Heisenberg Monte Carlo temperature scan with the model's ground state and spin waves (2 spins and 14 couplings per cell, supercells of some thousands of spins): 18 s on 16 vCPUs (Intel Xeon).", "Together these used 64 vCPU-minutes."]}}